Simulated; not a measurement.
{"formula": "ZrNi4Zn", "space_group": "F-43m", "property": "optical response and colour of a metal", "method": {"name": "r²SCAN", "program": "dft", "known_error": "In our tests on 21 metals, its reflectance near 633 nm missed the measured one by 4 percentage points in the median, but by 19 to 28 in copper, TiN and AuAl₂, and in an earlier test by 38 in VN."}, "notes": ["The spectrum is that of independent particles, without local fields or spin–orbit coupling. The free electrons' damping isn't calculated, but taken as 0.1 eV. The transitions between bands are smeared by 0.1 eV, and their lifetimes, which would smooth peaks and dips, are left out.", "A reflectance is a flat surface's at normal incidence, and the colour is that of its mirror reflection in daylight. They and ε are means over polarisations. The film is free-standing and has that mean ε, and the sunlight is AM1.5G. The sphere is far smaller than the wavelength, and a value for a range is a mean over photon energy. The dip is the lowest clear local minimum from 390 to 750 nm, and its place is only rough.", "The lowest plasmon is taken as the first energy at which ε₁ rises through zero with an ε₂ under 2, or under 5 if that zero is sharp. The strongest peak of energy loss can lie far higher. Over 8 eV ε₁ often grazes zero, so the plasmon can be many eV wide, and another zero could have counted. Its energy hasn't been tested against measurement."], "structure": {"cell": {"a": 6.711}, "sites": [["Zr", "4a", 0, 0, 0], ["Ni", "16e", 0.6241, 0.6241, 0.6241], ["Zn", "4c", 0.25, 0.25, 0.25]], "relaxed_in": "r²SCAN", "starting_structure": "a calculated one from the Materials Project"}, "values": {"unscreened_plasma_energy_of_free_electrons_eV": 2.97, "lowest_plasmon_eV": 14.85, "interband_onset_eV": null, "reflectance_percent": {"450 nm": 50, "550 nm": 53, "633 nm": 63, "650 nm": 63}, "permittivity_at_633_nm": {"ε1": -8.2, "ε2": 19}, "dip_in_reflectance": {"wavelength_nm": 510, "reflectance_percent": 46}, "interband_ε2": {"0.5 eV": 124, "0.75 eV": 72, "1 eV": 42, "1.25 eV": 44, "1.5 eV": 38, "2 eV": 18, "3 eV": 17, "5 eV": 10}, "plasmonic_quality_−ε1/ε2_at_633_nm": 0.43, "colour_CIELAB": {"L*": 79, "a*": 8, "b*": 5, "C*": 9}, "sunlight_absorbed_by_an_opaque_piece_percent": 37, "daylight_through_a_10_nm_film_percent": 29, "absorption_of_a_small_sphere_in_water_um2_per_um3": {"400 to 700 nm": 16, "700 to 1350 nm": 3.7}, "mean_interband_ε2_from_800_to_2500_nm": 62}, "ground_state": {"method": "r²SCAN", "program": "dft", "energy_above_hull_meV_per_atom": 0, "magnetic_order": "none"}, "notes_on_the_results": {"notes": ["The mean ε₁ first rises through zero at 0.30 eV, but with an ε₂ of 121 that is too damped to count as a plasmon. The lowest zero that is sharp, or has little loss, is the plasmon at 14.85 eV.", "Up to 8 eV, the mean ε₂ of the transitions between bands has local peaks of 140 at 0.6 eV and 17 at 3.0 eV. It is already over 1 at 0.3 eV, the lowest energy that is looked at, so no onset is given. A clear window, in which it stays under 1 just above the plasmon, is looked for only where the plasmon lies under 5 eV.", "Between 0.5 and 5 eV, a small sphere of it in water absorbs with its most prominent peak at 2.32 eV, where its cross-section for each volume is 19 μm² per μm³ and ε is −1.8 + 13i. By 5 eV that cross-section has risen further, to 51. The sphere's plasmon needs ε₁ near −3.5 and a small ε₂."]}, "run_times": {"this_property": ["r²SCAN single point with independent-particle optics (6 atoms, 9×9×9 k-mesh, 50 empty bands): 2.6 min on 4 vCPUs (AMD EPYC)."]}}